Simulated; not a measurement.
{"formula": "La2Ni5Ga4", "space_group": "Fmmm", "property": "magnetic moments under pressure", "method": {"name": "r²SCAN, from cells of slightly less and more volume with the shape and atoms relaxed, at 0 K", "program": "dft", "known_error": "In our tests of r²SCAN on three strongly magnetic metals, the net moment's fall with pressure was within 12% of the measured one in two of them, but three times too small in YFe₂, and in 29 crystals whose d ln m/d ln V was 1 or more, another meta-GGA found no magnetic order in half, and typically differed by a factor of two in the rest."}, "caution": "The crystal's structure or ground state is in some doubt; see the notes after the results.", "values": {"log_moment_slope_with_log_volume": 6.91, "hydrostatic_bulk_modulus_GPa": 103}, "structure": {"cell": {"a": 5.416, "b": 9.463, "c": 14.42}, "sites": [["La", "8i", 0, 0, 0.363], ["Ni", "4a", 0, 0, 0], ["Ni", "8e", 0.25, 0.25, 0], ["Ni", "8f", 0.25, 0.25, 0.25], ["Ga", "16m", 0, 0.1619, 0.1267]], "relaxed_in": "r²SCAN", "starting_structure": "a calculated one from the Alexandria database"}, "ground_state": {"method": "r²SCAN", "program": "dft", "energy_above_hull_meV_per_atom": 39, "magnetic_order": "ferromagnetic", "kind_of_order_is_decided_in_this_method": false}, "notes_on_the_results": {"notes": ["With 2% less and more volume (steps of 0.02 in ln V), and the shape and atoms relaxed, in the same magnetic order, the pressure changes by +2.15 and −1.97 GPa, which is a bulk modulus of 103 GPa. Each 1% of volume changes a by 0.26%, b by 0.58% and c by 0.16%.", "The integral of the spin density's size, which is 0.08 μB per atom, changes by −14.92% when squeezed and by +12.73% when stretched, so d ln m/d ln V is 6.91. The net moment changes by −0.080 and +0.067 μB per formula unit.", "The remaining notes are on the crystal's structure and ground state.", "The magnetic order is undecided, since the lowest states are too close to rank with confidence. DFT often gives a metal weak moments that the real one lacks, so this one's may not be real."]}, "run_times": {"this_property": ["r²SCAN relaxation in a fixed cell, 6 runs (11 atoms, 480 k-points, spin-polarised): from 19 s (1 step) to 45 s (4 steps) on 16 vCPUs (AMD EPYC), summing to 3.2 min."]}}